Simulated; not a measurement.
{"formula": "Co2V2O7", "space_group": "P2_1/c", "property": "magnetic ordering temperature, exchange couplings and magnons", "method": {"name": "r²SCAN+U (U = 2.3 eV on Co and 1 eV on V) fit to collinear orders' energies, with a classical Monte Carlo", "program": "The DFT code and UppASD 6.0.2", "known_error": "On oxides and fluorides with a U it was mostly too low, and came within a quarter of the measured ordering temperature for 7 of 9 in our first test but only 1 of 11 in a second, where it gave 0.1 to 2 times the measured one, and it was far too high for a ferromagnetic iodide."}, "notes": ["The couplings are from the energies of collinear orders, with the relaxed crystal held. 22 runs were made, in cells of up to 88 atoms. The k-meshes have 12 to 24 points.", "The magnons are from linear spin-wave theory without anisotropy.", "The Curie–Weiss temperature is much rougher than an ordering temperature, and can have the wrong sign where couplings compete.", "A coupling's neighbours are the number of such pairs that an atom of its first site has, on average.", "With the same couplings, quantum spins S would have mean-field and Curie–Weiss temperatures (S + 1)/S times as large as these classical ones.", "With a U the couplings and magnons may still be too strong. Classical spins order too low, which can hide that in the temperature.", "An element's sites are numbered as they come in the structure.", "The remaining notes are on the crystal's structure and ground state.", "In our tests on oxides, the gap in r²SCAN with a U missed measured ones by 0.5 eV on average, and was about as often too wide as too narrow.", "r²SCAN+U can choose the wrong magnetic order, or give one to a crystal that really has none."], "caution": "Some of these results are doubtful; see the notes after them.", "values": {"neel_temperature_K": 13, "mean_field_temperature_K": 29, "curie_weiss_temperature_K": 3.0, "model_keeps_the_order": true, "magnon_bandwidth_meV": 7.2, "fastest_magnon_speed_km_per_s": 0.71, "slowest_magnon_speed_km_per_s": 0.44, "mean_spins_with_what_they_induce_μB": {"Co1": 3.0, "Co2": 3.0}, "chief_couplings": [{"pair": "Co1–Co1", "distance_Å": 2.97, "neighbours": 1, "spins": "opposed", "J_meV": -3.65}, {"pair": "Co1–Co1", "distance_Å": 5.03, "neighbours": 1, "spins": "opposed", "J_meV": -0.8}, {"pair": "Co1–Co1", "distance_Å": 5.2, "neighbours": 2, "spins": "opposed", "J_meV": -0.17}, {"pair": "Co1–Co1", "distance_Å": 5.89, "neighbours": 2, "spins": "parallel", "J_meV": 0.2}, {"pair": "Co1–Co2", "distance_Å": 3.07, "neighbours": 1, "spins": "opposed", "J_meV": -0.86}, {"pair": "Co1–Co2", "distance_Å": 3.08, "neighbours": 1, "spins": "parallel", "J_meV": 2.79}, {"pair": "Co1–Co2", "distance_Å": 4.88, "neighbours": 1, "spins": "parallel", "J_meV": 0.17}, {"pair": "Co1–Co2", "distance_Å": 5.28, "neighbours": 1, "spins": "parallel", "J_meV": 0.52}, {"pair": "Co1–Co2", "distance_Å": 5.71, "neighbours": 1, "spins": "opposed", "J_meV": 0.17}, {"pair": "Co2–Co2", "distance_Å": 5.14, "neighbours": 1, "spins": "opposed", "J_meV": 0.36}]}, "structure": {"cell": {"a": 6.61, "b": 8.365, "c": 9.477, "beta": 100.61}, "sites": [["Co", "4e", 0.1462, 0.1215, 0.4636], ["Co", "4e", 0.3058, 0.1118, 0.1798], ["V", "4e", 0.194, 0.0195, 0.8136], ["V", "4e", 0.3612, 0.7418, 0.031], ["O", "4e", 0.0281, 0.0798, 0.2471], ["O", "4e", 0.1484, 0.6224, 0.9943], ["O", "4e", 0.1727, 0.1305, 0.9596], ["O", "4e", 0.2521, 0.1418, 0.6834], ["O", "4e", 0.3235, 0.6258, 0.6515], ["O", "4e", 0.3922, 0.6305, 0.3769], ["O", "4e", 0.4291, 0.1287, 0.3972]], "relaxed_in": "r²SCAN+U (U = 2.3 eV on Co and 1 eV on V)", "starting_structure": "a measured one from the Crystallography Open Database"}, "ground_state": {"method": "r²SCAN+U", "program": "dft", "energy_above_hull_meV_per_atom": 0, "magnetic_order": "antiferromagnetic"}, "notes_on_the_results": {"notes": ["They are fitted to E = −Σ J e·e over pairs of unit vectors, so a positive J favours parallel spins. There are 16 couplings, out to 5.9 Å, which take in those of longer bonds. Of the couplings, 6 are too small to tell from none, and taken as none. The fit misses the energies by 0.12 meV per spin, where those energies span 5.8 meV per spin. So large a misfit could hide weak couplings that matter, so the results are rough.", "All of one atom's couplings add up to: Co1 +9.35, Co2 +3.81 meV. In such a sum each counts as positive where it favours this order. In the model, parallel spins lie 2.9 meV per spin above this order, with the structure held.", "In the model this order is stable against every small turn, so no spiral, canting or other order lies lower."]}, "run_times": {"this_property": ["r²SCAN+U single point, 22 runs (spin-polarised): from 26 s (44 atoms, 24 k-points) to 99 s (88 atoms, 12 k-points) on 16 vCPUs, summing to 18 min.", "UppASD, classical Heisenberg Monte Carlo temperature scan with the model's ground state and spin waves (8 spins and 34 couplings per cell, supercells of some thousands of spins): 18 s on 16 vCPUs (Intel Xeon).", "Together these used 5.0 vCPU-hours."]}}